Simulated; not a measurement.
{"material": "LaZnGa", "space_group": "P6_3/mmc (194)", "method": "Plane-wave PAW DFT in our DFT code, on a perfect, fully ordered crystal, which may really be disordered, or stable only at another pressure or temperature. The main method, r²SCAN, relaxed it at 0 K within its space group, and searched its primitive cell for a lower electronic or magnetic state. Its Fermi surface is in r²SCAN, PBEsol, LAK (the meta-GGA of Lebeda, Aschebrock and Kümmel), HSE06 and r²SCAN with spin–orbit coupling, all from that structure and any moments, with no further search. Spin–orbit coupling is left out unless it's named. The interpolated bands were cut into sheets at a row of energies, for a thermal mean at 295 K, and Chambers's formula was summed over the electrons' semiclassical orbits on them, without magnetic breakdown. Except in any section on phonons, the scattering isn't calculated. Every state is assumed to have either the same mean free path λ or the same relaxation time, whose size then cancels from the weak-field Hall coefficient. In r²SCAN, PBEsol, LAK, HSE06 and r²SCAN with spin–orbit coupling the sheets are the program's coarser ones, since the run with the usual ones failed. The Hall tensors for assumed scattering in r²SCAN, PBEsol, LAK, HSE06 and r²SCAN with spin–orbit coupling, at 295 K, and any bands' parts of them, come instead from further runs, in which our own code summed the weak-field limit of Chambers's formula over the sheets' triangles, with no orbits. Those sheets were cut at the usual accuracy.", "definitions": "The Hall tensor R is that of E = (R B) × J, and is negative for electrons. Its mean is a third of its trace. The Hall density is 1/|eR|, from that mean, and counts the carriers only for a single round pocket. ρλ is the resistivity times an equal path, and its mean is that of the mean conductivity. The Hall mobility is the size of the mean R over the mean resistivity, so in an anisotropic metal it mixes directions. It's left out where the anisotropy is extreme, or puts it above the mobility for every choice of axes. The ballistic conductance is per area of the named plane. x lies along a, y in the plane of a and b, and z at right angles to both.", "tests": "Our tests, as shares of a Hall tensor's largest component (or of 0.5e-10 m³/C, if that is more), for assumed scattering: in the main method, finer meshes and sheets moved about 4,000 metals' tensors at 0 K by a median 0.3%, about one in 100 by over 10%, and the worst by 56%. Our own sum over the triangles stands in for the orbits where the usual sheets failed, where ρλ differs over tenfold between directions, or where the tensors at 0 and 295 K lie very far apart. In PBEsol, VASP with BoltzTraP2 repeated 131 cells of up to 8 atoms within a median 2.5% for equal paths and 5% for equal times, though a tenth were over about 20% off, and the worst 73%. The finer settings moved the mean transverse magnetoresistance at 100 T nm by a median 0.3% of itself and up to 20%, where it's over 0.001%. HSE06's k-mesh is twice as coarse as the others', and neither it nor the phonons' meshes were tested.", "lab_check": "Our Hall coefficients missed their lab check, which was fixed beforehand for equal paths. In 15 nonmagnetic compounds at room temperature, two of them silicides and none an aluminide, the main method's differed from the measured ones by a median 59%, with one sign wrong, and 5 of 14 elements' signs were wrong too. For equal times the compounds' differed by 57%, with no sign wrong. With the phonons' own scattering they differed by 39%, with no sign wrong, in the 14 that gave a value. Most of the measurements are of films or were read off figures, and three doubtful ones were left out. Other studies of three of our worst misses, which we looked for only afterwards, differ from those used by up to tenfold and lie nearer to ours, so these figures may overstate our errors up to twofold.", "doubts": ["Some of these results are doubtful; see the notes after them."], "with_the_phonons'_scattering": "Its phonons weren't calculated, so its stability is unchecked too.", "Hall_coefficient_at_295_K_for_assumed_scattering_1e-10_m3_C": {"r²SCAN": {"equal_mean_free_paths": {"field along a": -0.485, "field along c": -1.41, "mean": -0.792}, "equal_relaxation_times": {"field along a": 1.46, "field along c": 9.7, "mean": 4.21}}, "PBEsol": {"equal_mean_free_paths": {"field along a": 2.89, "field along c": -0.995, "mean": 1.6}, "equal_relaxation_times": {"field along a": 4.15, "field along c": 10.4, "mean": 6.21}}, "LAK": {"equal_mean_free_paths": {"field along a": -0.208, "field along c": -0.85, "mean": -0.422}, "equal_relaxation_times": {"field along a": 1.93, "field along c": 10.0, "mean": 4.63}}, "HSE06": {"equal_mean_free_paths": {"field along a": 1.54, "field along c": 0.914, "mean": 1.33}, "equal_relaxation_times": {"field along a": 2.13, "field along c": 9.84, "mean": 4.7}}, "r²SCAN with spin–orbit coupling": {"equal_mean_free_paths": {"field along a": -0.505, "field along c": -1.41, "mean": -0.807}, "equal_relaxation_times": {"field along a": 1.62, "field along c": 9.62, "mean": 4.29}}}, "its_mean_for_equal_paths": {"sign": "The methods disagree on its sign.", "range_across_methods_1e-10_m3_C": 2.41, "as_percent_of_their_mean_size": 240.0, "equal_times_give_the_opposite_sign_in": ["r²SCAN", "LAK", "r²SCAN with spin–orbit coupling"]}, "from_that_mean": {"PBEsol": {"sign": "as of holes", "Hall_density_1e22_per_cm3": 3.91, "Hall_density_per_atom": 0.918, "Hall_mobility_for_each_nm_of_path_cm2_V_s": 0.549}, "HSE06": {"sign": "as of holes", "Hall_density_1e22_per_cm3": 4.69, "Hall_density_per_atom": 1.1, "Hall_mobility_for_each_nm_of_path_cm2_V_s": 0.415}}, "by_band_in_r²SCAN_for_equal_paths": {"about": "The bands near the Fermi level, upwards in energy, but for those with next to no part. Two that a screw axis sticks together on a face of the zone count as one.", "bands": [{"percent_of_the_conductivity": 1.9, "part_of_the_mean_Hall_coefficient_1e-10_m3_C": 0.895}, {"percent_of_the_conductivity": 44.5, "part_of_the_mean_Hall_coefficient_1e-10_m3_C": 8.75}, {"percent_of_the_conductivity": 53.6, "part_of_the_mean_Hall_coefficient_1e-10_m3_C": -10.4}]}, "magnetoresistance": {"about": "The rise of the resistivity in a field, in % and to no finer than 0.001, for equal paths. It depends only on the field times the path. A mean is over fields and currents along x, y and z. These values have no lab check.", "transverse_mean": {"r²SCAN": {"100 T nm": 2.0, "1000 T nm": 63.0}, "PBEsol": {"100 T nm": 2.2, "1000 T nm": 74.0}, "LAK": {"100 T nm": 2.0, "1000 T nm": 65.0}, "HSE06": {"100 T nm": 2.0, "1000 T nm": 71.0}, "r²SCAN with spin–orbit coupling": {"100 T nm": 2.0, "1000 T nm": 63.0}}, "longitudinal_mean": {"r²SCAN": {"100 T nm": 0.68, "1000 T nm": 12.0}, "PBEsol": {"100 T nm": 0.65, "1000 T nm": 12.0}, "LAK": {"100 T nm": 0.68, "1000 T nm": 12.0}, "HSE06": {"100 T nm": 0.64, "1000 T nm": 12.0}, "r²SCAN with spin–orbit coupling": {"100 T nm": 0.66, "1000 T nm": 12.0}}, "in_r²SCAN_at_100_T_nm": {"field along x": {"current along x": 0.92, "current along y": 2.3, "current along z": 2.2}, "field along y": {"current along x": 2.3, "current along y": 0.88, "current along z": 2.2}, "field along z": {"current along x": 1.3, "current along y": 1.3, "current along z": 0.25}}}, "Fermi_surface": {"r²SCAN": {"rho_lambda_1e-16_ohm_m2": {"along a": 28.5, "along c": 37.9, "mean": 31.1}, "mean_speed_1e5_m_s": 5.05, "ballistic_conductance_1e15_S_m2": {"(0001)": 0.183, "(10-10)": 0.241, "(11-20)": 0.249, "(10-11)": 0.248}}, "PBEsol": {"rho_lambda_1e-16_ohm_m2": {"along a": 24.7, "along c": 45.0, "mean": 29.1}, "mean_speed_1e5_m_s": 4.47, "ballistic_conductance_1e15_S_m2": {"(0001)": 0.171, "(10-10)": 0.274, "(11-20)": 0.283, "(10-11)": 0.267}}, "LAK": {"rho_lambda_1e-16_ohm_m2": {"along a": 28.7, "along c": 39.5, "mean": 31.6}, "mean_speed_1e5_m_s": 5.17, "ballistic_conductance_1e15_S_m2": {"(0001)": 0.179, "(10-10)": 0.239, "(11-20)": 0.248, "(10-11)": 0.244}}, "HSE06": {"rho_lambda_1e-16_ohm_m2": {"along a": 28.0, "along c": 45.2, "mean": 32.1}, "mean_speed_1e5_m_s": 6.05, "ballistic_conductance_1e15_S_m2": {"(0001)": 0.166, "(10-10)": 0.243, "(11-20)": 0.253, "(10-11)": 0.241}}, "r²SCAN with spin–orbit coupling": {"rho_lambda_1e-16_ohm_m2": {"along a": 28.5, "along c": 37.7, "mean": 31.0}, "mean_speed_1e5_m_s": 5.04, "ballistic_conductance_1e15_S_m2": {"(0001)": 0.184, "(10-10)": 0.241, "(11-20)": 0.249, "(10-11)": 0.248}}}, "at_0_K": {"Hall_coefficient_1e-10_m3_C": {"r²SCAN": {"equal_mean_free_paths": {"field along a": -0.222, "field along c": -2.1, "mean": -0.848}, "equal_relaxation_times": {"field along a": 0.359, "field along c": 8.76, "mean": 3.16}}}, "largest_change_of_a_component_with_finer_meshes_and_sheets_in_r²SCAN": {"equal_mean_free_paths": {"1e-10_m3_C": 0.046, "percent_of_the_largest_component": 2.2}, "equal_relaxation_times": {"1e-10_m3_C": 0.022, "percent_of_the_largest_component": 0.3}}}, "copper_calculated_likewise": {"Hall_coefficient_at_295_K_1e-10_m3_C": {"with_the_phonons'_scattering": {"r²SCAN": -0.399, "PBEsol": -0.389, "RPBE": -0.477}, "equal_mean_free_paths": {"r²SCAN": -0.357, "PBEsol": -0.358, "LAK": -0.35, "HSE06": -0.375}, "equal_relaxation_times": {"r²SCAN": -0.452, "PBEsol": -0.453, "LAK": -0.444, "HSE06": -0.472}}, "transverse_magnetoresistance_at_100_T_nm_percent": {"r²SCAN": 0.027, "PBEsol": 0.027, "LAK": 0.027, "HSE06": 0.028}}, "structure_in_r²SCAN": {"conventional_cell": {"lengths_A": [4.488, 4.488, 8.0755], "angles_deg": [90.0, 90.0, 120.0]}, "primitive_vectors_A": [[4.488, 0.0, 0.0], [-2.244, 3.8867, 0.0], [0.0, 0.0, 8.0755]], "fractional_sites": [["La", 0.0, 0.0, 0.0], ["La", 0.0, 0.0, 0.5], ["Zn", 0.3333, 0.6667, 0.25], ["Zn", 0.6667, 0.3333, 0.75], ["Ga", 0.3333, 0.6667, 0.75], ["Ga", 0.6667, 0.3333, 0.25]]}, "notes_on_the_results": {"doubts": ["In HSE06 the program warned of a possible lower state, with a gap or unpaired spins, though true metals can get that warning too. None was searched for.", "The mean Hall coefficient's sign depends on the scattering: r²SCAN's for equal paths is the opposite of that for equal times, and so may be wrong.", "In r²SCAN its bands' parts of the mean Hall coefficient for equal paths nearly cancel, so unequal scattering could change even its sign.", "In HSE06 the Hall tensor's terms change sharply with energy, which our row of energies may not resolve, so at 295 K it may be 10% off or more."]}, "run_times": ["r²SCAN relaxation of the crystal, with a search for lower electronic states, in our DFT code (6 atoms): 56 s on 32 vCPUs (AMD EPYC).", "r²SCAN Fermi sheets at 295 K, with their orbits in a magnetic field, in our DFT code, in which at least one calculation stopped for want of memory: 28 s on 16 vCPUs (AMD EPYC).", "r²SCAN Fermi sheets at 295 K, with their orbits in a magnetic field, in our DFT code (6 atoms): 48 s on 16 vCPUs (Intel Xeon).", "r²SCAN Fermi sheets at 0 K, with their orbits in a magnetic field, in our DFT code, 2 runs (6 atoms): 23 to 35 s each on 16 vCPUs (AMD EPYC).", "PBEsol Fermi sheets at 295 K, with their orbits in a magnetic field, in our DFT code, in which at least one calculation stopped for want of memory: 25 s on 16 vCPUs (AMD EPYC).", "PBEsol Fermi sheets at 295 K, with their orbits in a magnetic field, in our DFT code (6 atoms): 44 s on 16 vCPUs (Intel Xeon).", "LAK Fermi sheets at 295 K, with their orbits in a magnetic field, in our DFT code, in which at least one calculation stopped for want of memory: 34 s on 16 vCPUs (AMD EPYC).", "LAK Fermi sheets at 295 K, with their orbits in a magnetic field, in our DFT code (6 atoms): 29 s on 16 vCPUs (AMD EPYC).", "HSE06 Fermi sheets at 295 K, with their orbits in a magnetic field, in our DFT code, in which at least one calculation stopped for want of memory: 96 s on 16 vCPUs (Intel Xeon).", "HSE06 Fermi sheets at 295 K, with their orbits in a magnetic field, in our DFT code (6 atoms): 72 s on 16 vCPUs (Intel Xeon).", "r²SCAN with spin–orbit coupling Fermi sheets at 295 K, with their orbits in a magnetic field, in our DFT code, in which at least one calculation stopped for want of memory: 183 s on 16 vCPUs (AMD EPYC).", "r²SCAN with spin–orbit coupling Fermi sheets at 295 K, with their orbits in a magnetic field, in our DFT code (6 atoms): 65 s on 16 vCPUs (Intel Xeon).", "r²SCAN Fermi sheets at 295 K, for the sum over their triangles, in our DFT code (6 atoms): 186 s on 16 vCPUs (AMD EPYC).", "PBEsol Fermi sheets at 295 K, for the sum over their triangles, in our DFT code, 2 runs (6 atoms): 56 to 300 s each on 16 vCPUs (AMD EPYC, Intel Xeon).", "LAK Fermi sheets at 295 K, for the sum over their triangles, in our DFT code, 2 runs (6 atoms): 29 to 137 s each on 16 vCPUs (AMD EPYC).", "HSE06 Fermi sheets at 295 K, for the sum over their triangles, in our DFT code, 2 runs (6 atoms): 54 to 384 s each on 16 vCPUs (Intel Xeon).", "r²SCAN with spin–orbit coupling Fermi sheets at 295 K, for the sum over their triangles, in our DFT code, 2 runs (6 atoms): 61 to 306 s each on 16 vCPUs (AMD EPYC)."]}